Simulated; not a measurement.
{"film": "amorphous InGaZnO₄ of low density (4.75 g/cm³)", "defect": "one added H", "method": "Plane-wave PAW DFT in VASP 6.6.1, with the potentials In_d, Ga_d_GW, Zn, O and H, at 450 eV, in a periodic amorphous cell of about 72 metal atoms, made self-consistent at the one k-point (¼, ¼, ¼). Each run begins with a rough one in PBEsol, which in a charged cell gives a BRMIX warning, as it starts from neutral atoms. Every run is a single point at a structure that r²SCAN relaxed in our DFT code, in a cell that a learned potential had quenched. A defect's structure is a minimum from a search about one site. It needn't be the lowest there, nor its charge the stable one. The cell has one defect for about 100 O, and a uniform background cancels any charge. Its O are matched to the perfect film's by the least movement, which also names any vacant site, and a distance from the defect is from the nearest of that site and its H. r²SCAN and LAK are meta-GGAs, and HSE06 is a screened hybrid. A quadrupole coupling, as NMR sees it, is C_Q = eQV_zz/h, where V_zz is the largest principal value in size of the electric field gradient at the nucleus, with the atoms at rest and no spin. η is that tensor's asymmetry, from 0 to 1, and near 1 the sign of C_Q means little. Q is 2.85783 for ²H, −25.58 for ¹⁷O, 772 for ¹¹⁵In, 107 for ⁷¹Ga and 122 for ⁶⁷Zn, in mb (Pyykkö, Mol. Phys. 116, 1328, 2018), the last good to 8%. The cores are frozen, so their polarisation is left out. The atoms described are any H, any hydroxyl's O, the nearest metal to any H on metal and, where electrons are trapped, the nearby metal or pair of metals whose spheres gain most s electrons in r²SCAN. Beside an H, those must also match the metals that hold the electrons in our DFT code. If that leaves no O or no metal, the most changed one is added, which is that within 4 Å whose 1s level the defect moves most, up or down. In, Ga and Zn count as bonded to O within 2.65, 2.35 and 2.5 Å, and to H within 2.45, 2.2 and 2.25, and H to O within 1.3. Sites with no such form, which can be most of them, give no value. Two sites that lead to one form count once, and a quantity is over those that have it in all its methods.", "film's_making": "The film is modelled by 8 cubic, periodic and stoichiometric cells of 168 atoms, with no surface and no hydrogen of their own. A learned potential cooled each from a melt, at 10 K/ps from 1,900 to 700 K, in a swollen box that it then released, which left it less dense, with wider voids. r²SCAN relaxed the cells to zero pressure, though a cube keeps a shear stress of about 1 GPa, and aged them: it put a vacancy (neutral, and +2) or a proton at each O, or a hydride beside each metal atom, relaxed, undid that and relaxed again, and kept any form that was over 0.04 eV lower with no O–O or metal–metal bond. A wider search can still find lower ones. A sputtered or ALD film isn't made so, and its structure may differ.", "known_errors": "Against PySCF's r²SCAN with all electrons in 11 small molecules, the gradients at In, Ga and Zn were on average 10 to 12% too small with the usual potentials, and 2 to 4% with semicore ones, which free the next s and p shells. With either they were about 4% too small at O, and 3% too large at H. In four cells of amorphous InGaZnO₄, semicore potentials raised In's by 10%, Ga's by 9% and Zn's by 4%. No value here is corrected for that. In five defects' cells with the usual potentials, a cutoff of 600 eV or four k-points moved an element's in r²SCAN by under 1% on average. No larger cell was tried, and no second code has repeated a film.", "lab_check": "Against seven measured couplings of Zn, Ga and O in crystalline oxides and hydroxides, r²SCAN's median miss was 20%, which misses our bar of 15%, LAK's 20% and HSE06's 18%. r²SCAN's were 20 to 26% too small at three Ga, 43% at the one Zn, and up to 17% too large at three O. With semicore potentials, which we tried afterwards, its median miss was 18%. We found none at In or H, or in a film.", "summary_of": "Quadrupole couplings", "density_g/cm³": 4.75, "cells": 8, "the size of ²H's C_Q at a hydroxyl's H at charge +1, in MHz": {"values": 33, "how_many_of_those_are_of_a_form_that": {"leaves a lasting rearrangement of the film": 12, "lies over another that a wider search found at its site": 4, "relaxes to another structure in HSE06": 1}, "mean": {"r²SCAN": 0.255, "LAK": 0.254, "HSE06": 0.256}, "standard_deviation": {"r²SCAN": 0.048, "LAK": 0.05, "HSE06": 0.049}, "least": {"r²SCAN": 0.116, "LAK": 0.111, "HSE06": 0.114}, "most": {"r²SCAN": 0.312, "LAK": 0.313, "HSE06": 0.313}, "mean_by_the_atom's_neighbours,_or_for_a_hydroxyl's_H_by_its_O's": {"GaZn (4 values)": {"r²SCAN": 0.243, "LAK": 0.242, "HSE06": 0.243}, "In2 (4 values)": {"r²SCAN": 0.288, "LAK": 0.289, "HSE06": 0.29}, "In2Ga (3 values)": {"r²SCAN": 0.237, "LAK": 0.235, "HSE06": 0.238}, "In2Zn (3 values)": {"r²SCAN": 0.28, "LAK": 0.28, "HSE06": 0.281}, "In3 (3 values)": {"r²SCAN": 0.245, "LAK": 0.244, "HSE06": 0.246}, "InGa (3 values)": {"r²SCAN": 0.281, "LAK": 0.281, "HSE06": 0.282}, "InGaZn (4 values)": {"r²SCAN": 0.263, "LAK": 0.263, "HSE06": 0.264}, "InZn2 (7 values)": {"r²SCAN": 0.24, "LAK": 0.239, "HSE06": 0.241}}}, "the size of ²H's C_Q at a hydroxyl's H at charge −1 (with two electrons trapped on metals), in MHz": {"values": 34, "how_many_of_those_are_of_a_form_that": {"leaves a lasting rearrangement of the film": 15, "is of a sort that in HSE06 is almost never as stable as charge +1, except in Ga-rich films with no In": 34, "is shallow in r²SCAN, and may ionise in a larger cell": 13, "lies over another that a wider search found at its site": 6, "relaxes to another structure in HSE06": 1}, "mean": {"r²SCAN": 0.257, "LAK": 0.257, "HSE06": 0.258}, "standard_deviation": {"r²SCAN": 0.047, "LAK": 0.048, "HSE06": 0.048}, "least": {"r²SCAN": 0.161, "LAK": 0.158, "HSE06": 0.161}, "mean_by_the_atom's_neighbours,_or_for_a_hydroxyl's_H_by_its_O's": {"In2Zn (4 values)": {"r²SCAN": 0.291, "LAK": 0.291, "HSE06": 0.293}, "InGa (6 values)": {"r²SCAN": 0.221, "LAK": 0.219, "HSE06": 0.221}, "InGaZn (5 values)": {"r²SCAN": 0.284, "LAK": 0.284, "HSE06": 0.285}, "InZn (7 values)": {"r²SCAN": 0.26, "LAK": 0.26, "HSE06": 0.261}, "InZn2 (4 values)": {"r²SCAN": 0.293, "LAK": 0.293, "HSE06": 0.294}}}, "the size of ²H's C_Q at an H on metal at charge −1, in MHz": {"values": 32, "how_many_of_those_are_of_a_form_that": {"is of a sort that usually isn't the lowest at this charge": 32, "leaves a lasting rearrangement of the film": 9, "lies over another that a wider search found at its site": 1, "relaxes to another structure in HSE06": 2}, "mean": {"r²SCAN": 0.061, "LAK": 0.064, "HSE06": 0.062}, "standard_deviation": {"r²SCAN": 0.014, "LAK": 0.015, "HSE06": 0.014}, "least": {"r²SCAN": 0.033, "LAK": 0.034, "HSE06": 0.035}, "most": {"r²SCAN": 0.092, "LAK": 0.096, "HSE06": 0.093}, "mean_by_the_atom's_neighbours,_or_for_a_hydroxyl's_H_by_its_O's": {"Ga (8 values)": {"r²SCAN": 0.076, "LAK": 0.079, "HSE06": 0.076}, "GaZn (3 values)": {"r²SCAN": 0.062, "LAK": 0.064, "HSE06": 0.064}, "In (7 values)": {"r²SCAN": 0.055, "LAK": 0.057, "HSE06": 0.055}, "InZn (3 values)": {"r²SCAN": 0.054, "LAK": 0.056, "HSE06": 0.056}}}, "the size of ¹¹⁵In's C_Q at a metal with a share of the trapped electrons at charge −1 (with two electrons trapped on metals), in MHz": {"values": 33, "how_many_of_those_are_of_a_form_that": {"leaves a lasting rearrangement of the film": 14, "is of a sort that in HSE06 is almost never as stable as charge +1, except in Ga-rich films with no In": 33, "is shallow in r²SCAN, and may ionise in a larger cell": 13, "lies over another that a wider search found at its site": 4}, "mean": {"r²SCAN": 312, "LAK": 312, "HSE06": 330}, "standard_deviation": {"r²SCAN": 86, "LAK": 83, "HSE06": 88}, "least": {"r²SCAN": 145, "LAK": 154, "HSE06": 165}, "most": {"r²SCAN": 485, "LAK": 487, "HSE06": 518}, "mean_by_the_atom's_neighbours,_or_for_a_hydroxyl's_H_by_its_O's": {"2 O (6 values)": {"r²SCAN": 373, "LAK": 361, "HSE06": 381}, "3 O (18 values)": {"r²SCAN": 316, "LAK": 317, "HSE06": 336}, "4 O (6 values)": {"r²SCAN": 278, "LAK": 284, "HSE06": 300}, "5 O (3 values)": {"r²SCAN": 234, "LAK": 243, "HSE06": 253}}}, "the size of ¹¹⁵In's C_Q at the most changed metal within 4 Å at charge +1, in MHz": {"values": 11, "how_many_of_those_are_of_a_form_that": {"leaves a lasting rearrangement of the film": 3, "lies over another that a wider search found at its site": 2}, "mean": {"r²SCAN": 274, "LAK": 271, "HSE06": 290}, "standard_deviation": {"r²SCAN": 60, "LAK": 59, "HSE06": 65}, "least": {"r²SCAN": 174, "LAK": 173, "HSE06": 181}, "most": {"r²SCAN": 362, "LAK": 360, "HSE06": 386}, "mean_by_the_atom's_neighbours,_or_for_a_hydroxyl's_H_by_its_O's": {"5 O (7 values)": {"r²SCAN": 285, "LAK": 281, "HSE06": 301}, "6 O (3 values)": {"r²SCAN": 236, "LAK": 235, "HSE06": 249}}}, "the size of ¹¹⁵In's C_Q at the nearest metal to an H on metal at charge −1, in MHz": {"values": 10, "how_many_of_those_are_of_a_form_that": {"is of a sort that usually isn't the lowest at this charge": 10, "leaves a lasting rearrangement of the film": 2, "relaxes to another structure in HSE06": 1}, "mean": {"r²SCAN": 321, "LAK": 314, "HSE06": 335}, "standard_deviation": {"r²SCAN": 145, "LAK": 140, "HSE06": 151}, "least": {"r²SCAN": 75, "LAK": 74, "HSE06": 77}, "most": {"r²SCAN": 473, "LAK": 462, "HSE06": 494}, "mean_by_the_atom's_neighbours,_or_for_a_hydroxyl's_H_by_its_O's": {"4 O and 1 H (6 values)": {"r²SCAN": 360, "LAK": 352, "HSE06": 376}, "5 O and 1 H (3 values)": {"r²SCAN": 204, "LAK": 202, "HSE06": 214}}}, "the size of ¹⁷O's C_Q at a hydroxyl's O at charge +1, in MHz": {"values": 33, "how_many_of_those_are_of_a_form_that": {"leaves a lasting rearrangement of the film": 12, "lies over another that a wider search found at its site": 4, "relaxes to another structure in HSE06": 1}, "mean": {"r²SCAN": 5.87, "LAK": 6.01, "HSE06": 5.91}, "standard_deviation": {"r²SCAN": 1.08, "LAK": 1.0, "HSE06": 1.09}, "least": {"r²SCAN": 3.62, "LAK": 3.58, "HSE06": 3.72}, "most": {"r²SCAN": 7.84, "LAK": 7.49, "HSE06": 8.0}, "mean_by_the_atom's_neighbours,_or_for_a_hydroxyl's_H_by_its_O's": {"GaZn (4 values)": {"r²SCAN": 6.51, "LAK": 6.48, "HSE06": 6.57}, "In2 (4 values)": {"r²SCAN": 6.73, "LAK": 6.79, "HSE06": 6.79}, "In2Ga (3 values)": {"r²SCAN": 5.17, "LAK": 5.37, "HSE06": 5.21}, "In2Zn (3 values)": {"r²SCAN": 6.16, "LAK": 6.42, "HSE06": 6.14}, "In3 (3 values)": {"r²SCAN": 5.33, "LAK": 5.67, "HSE06": 5.29}, "InGa (3 values)": {"r²SCAN": 6.57, "LAK": 6.6, "HSE06": 6.66}, "InGaZn (4 values)": {"r²SCAN": 5.81, "LAK": 5.99, "HSE06": 5.83}, "InZn2 (7 values)": {"r²SCAN": 5.14, "LAK": 5.34, "HSE06": 5.19}}}, "the size of ¹⁷O's C_Q at a hydroxyl's O at charge −1 (with two electrons trapped on metals), in MHz": {"values": 34, "how_many_of_those_are_of_a_form_that": {"leaves a lasting rearrangement of the film": 15, "is of a sort that in HSE06 is almost never as stable as charge +1, except in Ga-rich films with no In": 34, "is shallow in r²SCAN, and may ionise in a larger cell": 13, "lies over another that a wider search found at its site": 6, "relaxes to another structure in HSE06": 1}, "mean": {"r²SCAN": 6.11, "LAK": 6.25, "HSE06": 6.16}, "standard_deviation": {"r²SCAN": 0.82, "LAK": 0.83, "HSE06": 0.81}, "least": {"r²SCAN": 4.14, "LAK": 4.38, "HSE06": 4.14}, "mean_by_the_atom's_neighbours,_or_for_a_hydroxyl's_H_by_its_O's": {"In2Zn (4 values)": {"r²SCAN": 6.36, "LAK": 6.68, "HSE06": 6.35}, "InGa (6 values)": {"r²SCAN": 6.12, "LAK": 6.06, "HSE06": 6.22}, "InGaZn (5 values)": {"r²SCAN": 6.46, "LAK": 6.75, "HSE06": 6.45}, "InZn (7 values)": {"r²SCAN": 6.24, "LAK": 6.31, "HSE06": 6.33}, "InZn2 (4 values)": {"r²SCAN": 6.39, "LAK": 6.64, "HSE06": 6.38}}}, "the size of ¹⁷O's C_Q at the most changed O within 4 Å at charge −1, in MHz": {"values": 32, "how_many_of_those_are_of_a_form_that": {"is of a sort that usually isn't the lowest at this charge": 32, "leaves a lasting rearrangement of the film": 9, "lies over another that a wider search found at its site": 1, "relaxes to another structure in HSE06": 2}, "mean": {"r²SCAN": 4.13, "LAK": 3.81, "HSE06": 4.31}, "standard_deviation": {"r²SCAN": 1.17, "LAK": 1.06, "HSE06": 1.21}, "least": {"r²SCAN": 1.79, "LAK": 1.67, "HSE06": 1.91}, "most": {"r²SCAN": 6.14, "LAK": 5.77, "HSE06": 6.36}, "mean_by_the_atom's_neighbours,_or_for_a_hydroxyl's_H_by_its_O's": {"Ga2Zn (3 values)": {"r²SCAN": 5.42, "LAK": 5.04, "HSE06": 5.6}, "In2Ga (3 values)": {"r²SCAN": 4.98, "LAK": 4.59, "HSE06": 5.22}, "In2Ga2 (3 values)": {"r²SCAN": 2.82, "LAK": 2.65, "HSE06": 2.92}, "In2GaZn (3 values)": {"r²SCAN": 3.1, "LAK": 2.95, "HSE06": 3.22}, "In2Zn (4 values)": {"r²SCAN": 4.35, "LAK": 3.93, "HSE06": 4.57}, "InGaZn (7 values)": {"r²SCAN": 4.48, "LAK": 4.16, "HSE06": 4.65}}}, "the size of ⁶⁷Zn's C_Q at a metal with a share of the trapped electrons at charge −1 (with two electrons trapped on metals), in MHz": {"values": 8, "how_many_of_those_are_of_a_form_that": {"is shallow in r²SCAN, and may ionise in a larger cell": 4, "leaves a lasting rearrangement of the film": 4, "is of a sort that in HSE06 is almost never as stable as charge +1, except in Ga-rich films with no In": 8, "lies over another that a wider search found at its site": 3, "relaxes to another structure in HSE06": 1}, "mean": {"r²SCAN": 27.6, "LAK": 28.1, "HSE06": 28.7}, "standard_deviation": {"r²SCAN": 9.3, "LAK": 9.3, "HSE06": 9.2}, "least": {"r²SCAN": 16.3, "LAK": 17.0, "HSE06": 17.4}, "most": {"r²SCAN": 42.3, "LAK": 42.6, "HSE06": 43.1}}, "the size of ⁶⁷Zn's C_Q at the most changed metal within 4 Å at charge +1, in MHz": {"values": 12, "how_many_of_those_are_of_a_form_that": {"leaves a lasting rearrangement of the film": 4, "lies over another that a wider search found at its site": 2, "relaxes to another structure in HSE06": 1}, "mean": {"r²SCAN": 36.2, "LAK": 36.8, "HSE06": 36.9}, "standard_deviation": {"r²SCAN": 16.7, "LAK": 16.9, "HSE06": 16.9}, "least": {"r²SCAN": 9.4, "LAK": 9.4, "HSE06": 9.7}, "most": {"r²SCAN": 55.7, "LAK": 56.5, "HSE06": 56.6}, "mean_by_the_atom's_neighbours,_or_for_a_hydroxyl's_H_by_its_O's": {"3 O (5 values)": {"r²SCAN": 50.1, "LAK": 50.8, "HSE06": 51.0}, "4 O (7 values)": {"r²SCAN": 26.3, "LAK": 26.8, "HSE06": 26.9}}}, "the size of ⁶⁷Zn's C_Q at the nearest metal to an H on metal at charge −1, in MHz": {"values": 7, "how_many_of_those_are_of_a_form_that": {"is of a sort that usually isn't the lowest at this charge": 7, "leaves a lasting rearrangement of the film": 4, "lies over another that a wider search found at its site": 1}, "mean": {"r²SCAN": 21.6, "LAK": 21.8, "HSE06": 22.3}, "standard_deviation": {"r²SCAN": 14.3, "LAK": 14.3, "HSE06": 14.5}, "least": {"r²SCAN": 13.0, "LAK": 13.1, "HSE06": 13.2}, "most": {"r²SCAN": 53.4, "LAK": 53.6, "HSE06": 54.4}}, "the size of ⁷¹Ga's C_Q at a metal with a share of the trapped electrons at charge −1 (with two electrons trapped on metals), in MHz": {"values": 6, "how_many_of_those_are_of_a_form_that": {"leaves a lasting rearrangement of the film": 5, "is of a sort that in HSE06 is almost never as stable as charge +1, except in Ga-rich films with no In": 6, "relaxes to another structure in HSE06": 1, "is shallow in r²SCAN, and may ionise in a larger cell": 2, "lies over another that a wider search found at its site": 1}, "mean": {"r²SCAN": 20.3, "LAK": 20.8, "HSE06": 21.3}, "standard_deviation": {"r²SCAN": 3.5, "LAK": 3.2, "HSE06": 3.5}, "least": {"r²SCAN": 16.1, "LAK": 17.3, "HSE06": 17.4}, "most": {"r²SCAN": 24.7, "LAK": 25.0, "HSE06": 25.8}}, "the size of ⁷¹Ga's C_Q at the most changed metal within 4 Å at charge +1, in MHz": {"values": 10, "how_many_of_those_are_of_a_form_that": {"leaves a lasting rearrangement of the film": 5}, "mean": {"r²SCAN": 20.3, "LAK": 20.4, "HSE06": 21.2}, "standard_deviation": {"r²SCAN": 4.4, "LAK": 4.5, "HSE06": 4.7}, "least": {"r²SCAN": 13.2, "LAK": 13.2, "HSE06": 13.8}, "most": {"r²SCAN": 27.1, "LAK": 27.4, "HSE06": 28.5}}, "the size of ⁷¹Ga's C_Q at the nearest metal to an H on metal at charge −1, in MHz": {"values": 15, "how_many_of_those_are_of_a_form_that": {"is of a sort that usually isn't the lowest at this charge": 15, "leaves a lasting rearrangement of the film": 3, "relaxes to another structure in HSE06": 1}, "mean": {"r²SCAN": 25.6, "LAK": 25.5, "HSE06": 26.4}, "standard_deviation": {"r²SCAN": 8.1, "LAK": 8.0, "HSE06": 8.3}, "least": {"r²SCAN": 13.7, "LAK": 13.9, "HSE06": 14.2}, "most": {"r²SCAN": 37.3, "LAK": 37.1, "HSE06": 38.2}, "mean_by_the_atom's_neighbours,_or_for_a_hydroxyl's_H_by_its_O's": {"3 O and 1 H (11 values)": {"r²SCAN": 26.3, "LAK": 26.1, "HSE06": 27.0}, "4 O and 1 H (4 values)": {"r²SCAN": 24.0, "LAK": 24.1, "HSE06": 24.8}}}}